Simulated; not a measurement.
{"formula": "RuB", "space_group": "Immm", "property": "optical response and colour of a metal", "method": {"name": "r²SCAN", "program": "dft", "known_error": "In our tests on 21 metals, its reflectance near 633 nm missed the measured one by 4 percentage points in the median, but by 19 to 28 in copper, TiN and AuAl₂, and in an earlier test by 38 in VN."}, "notes": ["The spectrum is that of independent particles, without local fields or spin–orbit coupling. The free electrons' damping isn't calculated, but taken as 0.1 eV. The transitions between bands are smeared by 0.1 eV, and their lifetimes, which would smooth peaks and dips, are left out.", "A reflectance is a flat surface's at normal incidence, and the colour is that of its mirror reflection in daylight. They and ε are means over polarisations. The film is free-standing and has that mean ε, and the sunlight is AM1.5G. The sphere is far smaller than the wavelength, and a value for a range is a mean over photon energy. The dip is the lowest clear local minimum from 390 to 750 nm, and its place is only rough.", "The lowest plasmon is taken as the first energy at which ε₁ rises through zero with an ε₂ under 2, or under 5 if that zero is sharp. The strongest peak of energy loss can lie far higher. Over 8 eV ε₁ often grazes zero, so the plasmon can be many eV wide, and another zero could have counted. Its energy hasn't been tested against measurement."], "values": {"unscreened_plasma_energy_of_free_electrons_eV": 5.89, "least_unscreened_plasma_energy_over_polarisations_eV": 3.29, "polarisation_of_plasmon_and_onset": "along a", "lowest_plasmon_eV": 14.74, "interband_onset_eV": null, "reflectance_percent": {"450 nm": 39, "550 nm": 37, "633 nm": 41, "650 nm": 42}, "permittivity_at_633_nm": {"ε1": 5.8, "ε2": 7.5}, "dip_in_reflectance": {"wavelength_nm": 550, "reflectance_percent": 37}, "interband_ε2": {"0.5 eV": 30, "0.75 eV": 18, "1 eV": 12, "1.25 eV": 9.2, "1.5 eV": 8.0, "2 eV": 7.2, "3 eV": 11, "5 eV": 13}, "colour_CIELAB": {"L*": 68, "a*": 3, "b*": -2, "C*": 3}, "sunlight_absorbed_by_an_opaque_piece_percent": 46, "daylight_through_a_10_nm_film_percent": 42, "width_of_hyperbolic_range_eV": 1.0, "absorption_of_a_small_sphere_in_water_um2_per_um3": {"400 to 700 nm": 14, "700 to 1350 nm": 6.5}, "mean_interband_ε2_from_800_to_2500_nm": 14}, "structure": {"cell": {"a": 2.915, "b": 4.934, "c": 5.702}, "sites": [["Ru", "4i", 0, 0, 0.2527], ["B", "4g", 0, 0.3168, 0]], "relaxed_in": "r²SCAN", "starting_structure": "a calculated one from the Alexandria database"}, "ground_state": {"method": "r²SCAN", "program": "dft", "energy_above_hull_meV_per_atom": 0, "magnetic_order": "none"}, "notes_on_the_results": {"notes": ["The free electrons' plasma energy is 5.89 eV (7.0 along a, 6.7 along b and 3.3 along c). The plasmon is given for light polarised along a, where the crystal conducts best. That polarisation's ε₁ first rises through zero at 1.81 eV, but with an ε₂ of 9.0 that is too damped to count as a plasmon. The lowest zero that is sharp, or has little loss, is the plasmon at 14.74 eV.", "Up to 8 eV, the mean ε₂ of the transitions between bands has local peaks of 32 at 0.5 eV and 19 at 4.0 eV. For light polarised along a, the ε₂ of the transitions between bands is already over 1 at 0.3 eV, the lowest energy that is looked at, so no onset is given. A clear window, in which it stays under 1 just above the plasmon, is looked for only where the plasmon lies under 5 eV.", "At 633 nm, by axis, ε is 2.6 + 9.9i along a, −2.4 + 5.7i along b and 17 + 7.0i along c. Depending on the polarisation, it reflects 38% along a, 45% along b and 40% along c, a contrast of 7 points.", "Between 0.5 and 5 eV, a small sphere of it in water absorbs with its most prominent peak at 1.92 eV, where its cross-section for each volume is 18 μm² per μm³ and ε is −3.1 + 5.9i for the polarisation that absorbs most. By 5 eV that cross-section has risen further, to 34. The sphere's plasmon needs ε₁ near −3.5 and a small ε₂.", "From 0.74 eV to 1.74 eV the crystal is hyperbolic: ε₁ is negative for one polarisation and positive for another, and in both larger in size than ε₂. The loss matters least at 0.88 eV, where ε is −47 + 20i along a, −63 + 34i along b and 14 + 5.9i along c. Its lower end is set by the positive ε₁, and just beyond it ε is 5.0 + 5.2i along c. Its upper end is set by the negative ε₁, and just beyond it ε is −6.4 + 6.5i along b."]}, "run_times": {"this_property": ["r²SCAN single point with independent-particle optics (4 atoms, 1,728 k-points, 25 empty bands): 7.2 min on 4 vCPUs (AMD EPYC)."]}}